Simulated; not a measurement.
{"formula": "Rb4Pu3SnTe8", "space_group": "R-3m", "property": "orbital make-up of the electronic states", "method": {"name": "r²SCAN+rVV10, with Löwdin's projections of the states", "program": "our DFT code", "known_error": "In our tests on 61 crystals, our DFT code and VASP agreed within 0.05 eV on a centre and 1 point on a share nine times in ten, but another choice of orbitals often changes a share by 10 to 60% of itself, and typically moves a centre by 0.1 eV, or by 0.3 for an early metal's d and 0.7 for a metal's p."}, "notes": ["Our DFT code projects the states on free atoms' orbitals, made orthogonal by Löwdin's method, and our own script averages over energy, so counts and shares are approximate.", "A shell's centre is the mean energy of the middle 80% of its filled states, over all its element's atoms, and its marks are the means around their 10% and 90% points. Its count includes its share of the bonds, so a formally empty shell has one too.", "In reality the 5f states of Pu are much changed by spin–orbit coupling and by correlation, which are left out, so their figures are only a rough guide.", "Densities of states are of both spins, and are converged to about 5%, except beside narrow peaks and in dips. Those at the Fermi level are averaged over about 0.1 eV, so beside a steep edge they take in its tail.", "The empty d shell of Rb isn't projected on, though those of Ca, Sr and Ba are. So the other atoms' figures take in part of that weight, and can read up to about a fifth higher than they would beside one of those three.", "The rest of the states lies in shells that aren't named, such as most elements' outer s, or in no orbital, as between the atoms. Most metals' empty p shells aren't projected on, so their neighbours' counts and shares take in part of that weight.", "The d shell of Pu is wide enough to take in part of the neighbours' states, so its weight in the filled states and at the Fermi level can be too high.", "These states are calculated without spin–orbit coupling, which would split Rb 4p, Sn 5p and Te 5p.", "The remaining notes are on the crystal's structure and ground state.", "A partly filled 5f shell has several states in r²SCAN, and a calculation can end in one that is up to 0.1 eV per atom above the lowest, with another gap and another ranking of the magnetic orders. In our tests, r²SCAN's volumes for metals with moments on plutonium ran from 6% too small to 10% too large.", "The ground state's moments on plutonium are the spins alone, without the orbital moments that spin–orbit coupling brings. The real moments on plutonium, and their order, may be quite different, and in many such metals they vanish.", "DFT can miss strong correlation in the 5f bands of plutonium, so the real states at the Fermi level may be quite different.", "r²SCAN+rVV10 can give a metal moments that are too large, or that the real one lacks, and can choose the wrong order."], "caution": "The crystal's structure or ground state is in some doubt; see the notes after the results.", "structure": {"cell": {"a": 9.207, "c": 25.017}, "sites": [["Rb", "3a", 0, 0, 0], ["Rb", "9e", 0.5, 0, 0], ["Pu", "9d", 0.5, 0, 0.5], ["Sn", "3b", 0, 0, 0.5], ["Te", "6c", 0, 0, 0.2338], ["Te", "18h", 0.1629, 0.8371, 0.0995]], "relaxed_in": "r²SCAN+rVV10", "starting_structure": "a calculated one from the Alexandria database"}, "values": {"filled_shells": {"Rb 4p": {"electrons_per_atom": 6.0, "centre_eV": -11.4, "lower_mark_eV": -11.6, "upper_mark_eV": -10.9}, "Pu 6d": {"electrons_per_atom": 2.2, "centre_eV": null, "lower_mark_eV": null, "upper_mark_eV": -1.1}, "Pu 5f": {"electrons_per_atom": 5.3, "centre_eV": -1.12, "lower_mark_eV": -1.9, "upper_mark_eV": -0.2}, "Sn 5s": {"electrons_per_atom": 1.9, "centre_eV": -5.26, "lower_mark_eV": -8.2, "upper_mark_eV": -0.2}, "Sn 5p": {"electrons_per_atom": 1.8, "centre_eV": null, "lower_mark_eV": null, "upper_mark_eV": -1.5}, "Te 5s": {"electrons_per_atom": 1.7, "centre_eV": -10.27, "lower_mark_eV": -11.1, "upper_mark_eV": -9.3}, "Te 5p": {"electrons_per_atom": 4.6, "centre_eV": -1.84, "lower_mark_eV": -3.0, "upper_mark_eV": -0.8}}, "states_at_the_fermi_level_per_eV_per_atom": 0.73, "mean_states_per_eV_per_atom_in_ranges_from_the_fermi_level": {"−1.5 to 0 eV": 1.13, "−0.3 to 0 eV": 0.7, "0 to 0.3 eV": 0.2, "0 to 1.5 eV": 0.29}, "shares_at_the_fermi_level_percent": {"Pu 5f": 80, "Te 5p": 13, "Pu 6d": 3, "Sn 5s": 3, "the rest": 1}, "states_at_the_fermi_level_per_eV_per_atom_of_its_element": {"Pu 6d": 0.12, "Pu 5f": 3.1, "Sn 5s": 0.33, "Sn 5p": 0.012, "Te 5s": 0.003, "Te 5p": 0.18}}, "ground_state": {"method": "r²SCAN+rVV10", "program": "our DFT code", "energy_above_hull_meV_per_atom": 21, "magnetic_order": "ferromagnetic", "kind_of_order_is_decided_in_this_method": false}, "notes_on_the_results": {"notes": ["Part of Pu 6d lies far down, among the s bands, which pull its lower mark down to −10.3 eV, and can pull its centre too, which comes out at −3.41 eV, so neither is given as a value.", "Part of Sn 5p lies far down, among the s bands, which pull its lower mark down to −9.3 eV, and can pull its centre too, which comes out at −3.21 eV, so neither is given as a value.", "Energies are from the Fermi level, and states are counted down to −12 eV, or −17 for Rb 4p, Pu 6d, Sn 5s, Sn 5p, Te 5s and Te 5p. A shell may have gaps between its marks, so its centre is a mean and needn't be a level. Weight in a distant band can pull a mark far out, and the centre too.", "Within 1.5 eV of the Fermi level the density of states, per eV and atom and averaged over about 0.1 eV, is highest (1.76) at −1.05 eV. It stays above half of that from −2.28 to −0.68 eV, which reaches beyond those 1.5 eV. Unaveraged, it is under 0.002, as in a gap or a very light band, from about +1.08 to +1.53 eV.", "The remaining notes are on the crystal's structure and ground state.", "The magnetic order is undecided, since the lowest states are too close to rank with confidence."]}, "run_times": {"this_property": ["Our DFT code, r²SCAN+rVV10 single point with density of states (16 atoms, 5×5×5 k-mesh, 9×9×9 k-mesh for the density of states, spin-polarised): 6.8 min on 16 vCPUs (Intel Xeon)."]}}